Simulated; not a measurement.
{"formula": "Cd2MnBr6", "space_group": "P-31m", "property": "magnetic ordering temperature, exchange couplings and magnons", "method": {"name": "r²SCAN+U+rVV10 (U = 1.7 eV on Mn) fit to collinear orders' energies, with a classical Monte Carlo", "program": "The DFT code and UppASD 6.0.2", "known_error": "On oxides and fluorides with a U it was mostly too low, and came within a quarter of the measured ordering temperature for 7 of 9 in our first test but only 1 of 11 in a second, where it gave 0.1 to 2 times the measured one, and it was far too high for a ferromagnetic iodide."}, "notes": ["These values belong to the calculated collinear order, which may well not be the real one, and another order would have others.", "The couplings are from the energies of collinear orders, with the relaxed crystal held. 14 runs were made, in cells of up to 36 atoms. The k-meshes have 12 to 32 points.", "The model leaves out anisotropy, which can hold a collinear order against a small gain.", "The Curie–Weiss temperature is much rougher than an ordering temperature, and can have the wrong sign where couplings compete.", "A coupling's neighbours are the number of such pairs that an atom of its first site has, on average.", "With the same couplings, quantum spins S would have mean-field and Curie–Weiss temperatures (S + 1)/S times as large as these classical ones.", "With a U the couplings and magnons may still be too strong. Classical spins order too low, which can hide that in the temperature.", "The remaining notes are on the crystal's structure and ground state.", "In our tests on five chlorides and bromides, the gap in r²SCAN with a U was up to 1.5 eV too narrow.", "r²SCAN+U+rVV10 can choose the wrong magnetic order, or give one to a crystal that really has none."], "caution": "Some of these results are doubtful; see the notes after them.", "values": {"neel_temperature_K": null, "mean_field_temperature_K": null, "curie_weiss_temperature_K": -3.9, "model_keeps_the_order": false, "magnon_bandwidth_meV": null, "mean_spins_with_what_they_induce_μB": {"Mn": 5.0}, "chief_couplings": [{"pair": "Mn–Mn", "distance_Å": 6.27, "neighbours": 2, "spins": "parallel", "J_meV": -0.04}, {"pair": "Mn–Mn", "distance_Å": 6.83, "neighbours": 6, "spins": "67% opposed", "J_meV": -0.09}, {"pair": "Mn–Mn", "distance_Å": 9.27, "neighbours": 6, "spins": "67% opposed", "J_meV": -0.07}]}, "structure": {"cell": {"a": 6.827, "c": 6.275}, "sites": [["Cd", "2c", "1/3", "2/3", 0], ["Mn", "1a", 0, 0, 0], ["Br", "6k", 0.3251, 0, 0.2471]], "relaxed_in": "r²SCAN+U+rVV10 (U = 1.7 eV on Mn)", "starting_structure": "a calculated one, made by putting other elements into a structure from the Materials Project or the Crystallography Open Database and relaxing it with the learned potential PET-OMat"}, "ground_state": {"method": "r²SCAN+U+rVV10", "program": "dft", "energy_above_hull_meV_per_atom": 3, "magnetic_order": "antiferromagnetic"}, "notes_on_the_results": {"notes": ["They are fitted to E = −Σ J e·e over pairs of unit vectors, so a positive J favours parallel spins. There are 4 couplings, out to 9.3 Å, which take in those of longer bonds. Of the couplings, 1 is too small to tell from none, and taken as none. The fit misses the energies by 0.01 meV per spin, where those energies span 0.72 meV per spin. One of the orders lies 0.09 meV per spin below the calculated order.", "All of one atom's couplings add up to: Mn +0.24 meV. In such a sum each counts as positive where it favours this order. In the model, parallel spins lie 0.62 meV per spin above this order, with the structure held.", "Cooled in UppASD, the model ends in a spiral or canted state, 0.20 meV per spin below this order. That gain is 62.6% of the cooled state's energy. In that state the Mn–Mn pairs at 6.83 Å that are parallel in this order have a mean cosine of −0.50, and the Mn–Mn pairs at 9.27 Å that are parallel in this order have a mean cosine of −0.98.", "In a classical Monte Carlo (UppASD) the cooled state orders at 1.8 K, against 2.4 K in mean field. Since that state isn't the collinear order that was calculated, neither of its temperatures is given as a value. The order's stiffness depends on distant couplings, which stand in for all longer ones, so the Monte Carlo's figure is rough."]}, "run_times": {"this_property": ["r²SCAN+U+rVV10 single point, 12 runs (spin-polarised): from 6 s (18 atoms, 24 k-points) to 23 s (36 atoms, 12 k-points) on 16 vCPUs, summing to 3.0 min.", "r²SCAN+U+rVV10 single point, 2 runs (18 atoms, 32 k-points, spin-polarised): 20 to 24 s each on 4 vCPUs (Intel Xeon).", "UppASD, classical Heisenberg Monte Carlo temperature scan with the model's ground state (2 spins and 14 couplings per cell, supercells of some thousands of spins): 20 s on 16 vCPUs (Intel Xeon).", "Together these used 56 vCPU-minutes."]}}